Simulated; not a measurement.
{"material": "Re(0001) on NiGe(111) (MnP structure)", "family": "metal films on silicides and a germanide", "design": {"metal": "Re(0001)", "substrate": "NiGe(111)"}, "interface": "Re(0001) on NiGe(111) (MnP structure)", "metal_structure": "hcp", "model": "A clean film on a clean face, at 0 K. It is strained to a common cell with at least six of its atoms to a layer, and never to a smaller one or a multiple of that, even where the two lattices match, so it usually meets the face at many different sites. The work of adhesion is the work to part them, or twice the metal's surface energy if that is less. The contact angle follows from it by the Young–Dupré equation.", "method": "r²SCAN+rVV10 with PAW at 450 eV, in the DFT code. The learned potential PET-MAD searched for the face's reconstruction and the film's placing, and DFT relaxed the lowest that it found, with the ceramic's lower half held and the film's outer layers rigid. There is no dipole correction. Each material's crystal and surface energy, and an insulator's band edges, were calculated once beforehand, and aren't among this design's timed runs.", "check_against_measurements": {"summary": "No measurement of wetting was found for these crystals, so the values are unchecked. On insulating oxides and halides, the same method's changes were 0.73 J/m² off, against 0.84 for predicting none.", "properties": {}}, "known_limit": "The work to part is the strained film's, while the metal's surface energy is the unstrained one. The contact angle, the cap on the work of adhesion and any interface energy therefore mix the two, and may be biased where the strain changes the film's area by over 5%, as it does in this cell. The size of that bias wasn't calculated.", "work_of_adhesion_J_per_m2": 3.98, "work_to_part_J_per_m2": 3.98, "work_to_part_before_sides_relax_J_per_m2": 4.4, "work_to_part_by_PET_MAD_J_per_m2": 3.59, "given_back_as_sides_relax_J_per_m2": {"film": 0.12, "ceramic": 0.3}, "contact_angle_degrees": 76, "metal_surface_energy_J_per_m2": 3.21, "ceramic_surface_energy_mean_of_both_faces_J_per_m2": 1.65, "first_layer_above_highest_ceramic_atom_angstrom": 1.98, "first_layer_to_nearest_ceramic_atom": {"Re–Ge": {"least_angstrom": 2.47, "mean_angstrom": 2.57, "film_atoms": 17, "film_atoms_near_the_least": 17, "near_means_within_angstrom": 0.35}, "Re–Ni": {"least_angstrom": 2.55, "mean_angstrom": 2.98, "film_atoms": 17, "film_atoms_near_the_least": 10, "near_means_within_angstrom": 0.35}}, "in_the_top_angstrom_of_a_cell_of_the_bare_face": "3 Ge", "area_angstrom2": 122.4, "film_principal_strains": [0.0508, 0.0443], "angle_as_laid_between_film_shortest_in_plane_bond_and_face_shortest_repeat_degrees": 7.6, "k_mesh": [3, 2, 1], "crystals": ["NiGe is indexed in Pnma, with a = 5.301 Å, b = 3.433 Å, c = 5.782 Å, as DFT relaxed it. It started from the Crystallography Open Database's entry 9008935, which PET-MAD relaxed first."], "structure_relaxed_by_PET_MAD": {"cell_angstrom": [[-8.182, 6.46, 0.0], [-10.765, -6.46, 0.0], [0.0, 0.0, 28.379]], "elements": ["Ge", "Ge", "Ge", "Ni", "Ni", "Ni", "Ge", "Ge", "Ge", "Ge", "Ge", "Ge", "Ni", "Ni", "Ni", "Ge", "Ge", "Ge", "Ni", "Ni", "Ni", "Ni", "Ni", "Ni", "Ge", "Ge", "Ge", "Ni", "Ni", "Ni", "Ge", "Ge", "Ge", "Ge", "Ge", "Ge", "Ni", "Ni", "Ni", "Ge", "Ge", "Ge", "Ni", "Ni", "Ni", "Ni", "Ni", "Ni", "Ge", "Ge", "Ge", "Ni", "Ni", "Ni", "Ge", "Ge", "Ge", "Ge", "Ge", "Ge", "Ni", "Ni", "Ni", "Ge", "Ge", "Ge", "Ni", "Ni", "Ni", "Ni", "Ni", "Ni", "Ge", "Ge", "Ge", "Ni", "Ni", "Ni", "Ge", "Ge", "Ge", "Ge", "Ge", "Ge", "Ni", "Ni", "Ni", "Ge", "Ge", "Ge", "Ni", "Ni", "Ni", "Ni", "Ni", "Ni", "Re", "Re", "Re", "Re", "Re", "Re", "Re", "Re", "Re", "Re", "Re", "Re", "Re", "Re", "Re", "Re", "Re", "Re", "Re", "Re", "Re", "Re", "Re", "Re", "Re", "Re", "Re", "Re", "Re", "Re", "Re", "Re", "Re", "Re", "Re", "Re", "Re", "Re", "Re", "Re", "Re", "Re", "Re", "Re", "Re", "Re", "Re", "Re", "Re", "Re", "Re", "Re", "Re", "Re", "Re", "Re", "Re", "Re", "Re", "Re", "Re", "Re", "Re", "Re", "Re", "Re", "Re", "Re"], "positions_angstrom": [[-12.132, 2.986, 5.5], [-5.816, 2.986, 5.5], [-10.265, -3.475, 5.5], [-5.622, -1.825, 5.874], [-7.488, 4.635, 5.874], [-11.937, -1.825, 5.874], [-4.12, -0.046, 5.765], [-16.751, -0.046, 5.765], [-10.436, -0.046, 5.765], [-9.678, 5.435, 5.924], [-14.127, -1.025, 5.924], [-7.812, -1.025, 5.924], [-12.694, 0.759, 6.163], [-6.379, 0.759, 6.163], [-10.828, -5.702, 6.163], [-8.301, 2.28, 6.201], [-12.75, -4.18, 6.201], [-14.616, 2.28, 6.201], [-10.525, 1.978, 6.999], [-4.21, 1.978, 6.999], [-8.659, -4.482, 6.999], [-3.294, -1.88, 7.229], [-15.925, -1.88, 7.229], [-9.61, -1.88, 7.229], [-5.588, -2.216, 8.124], [-7.454, 4.244, 8.124], [-11.903, -2.216, 8.124], [-1.098, -0.646, 8.326], [-13.729, -0.646, 8.326], [-7.413, -0.646, 8.326], [-12.296, 1.18, 8.425], [-5.98, 1.18, 8.425], [-10.429, -5.28, 8.425], [-9.702, 0.144, 8.519], [-3.387, 0.144, 8.519], [-16.018, 0.144, 8.519], [-8.284, 1.981, 8.674], [-12.733, -4.479, 8.674], [-14.599, 1.981, 8.674], [-10.09, 3.539, 8.74], [-14.54, -2.922, 8.74], [-8.224, -2.922, 8.74], [-12.357, 3.192, 9.642], [-6.042, 3.192, 9.642], [-10.491, -3.268, 9.642], [-5.157, -0.655, 9.914], [-17.788, -0.655, 9.914], [-11.472, -0.655, 9.914], [-9.258, 5.445, 10.675], [-13.722, -0.966, 10.673], [-7.315, -1.071, 10.683], [-9.19, 0.373, 10.768], [-2.938, 0.472, 10.794], [-15.593, 0.464, 10.74], [-7.887, 2.356, 10.961], [-12.374, -4.034, 10.95], [-14.08, 2.23, 11.005], [-11.293, 1.286, 11.479], [-5.065, 1.357, 11.43], [-9.491, -5.152, 11.502], [-10.166, 3.268, 11.084], [-14.647, -3.129, 11.055], [-8.21, -3.283, 11.069], [-4.084, -1.894, 11.609], [-16.813, -1.915, 11.585], [-10.305, -1.898, 11.578], [-8.293, 4.166, 12.5], [-12.596, -2.138, 12.4], [-6.267, -2.375, 12.444], [-7.01, 0.663, 12.361], [-11.523, -5.771, 12.315], [-13.168, 0.493, 12.482], [-9.524, -0.106, 14.394], [-3.361, 0.146, 14.38], [-16.258, -0.026, 14.389], [-11.362, 1.544, 14.151], [-5.283, 1.575, 14.087], [-9.765, -4.847, 14.056], [-10.11, 3.524, 14.096], [-14.717, -2.778, 14.256], [-8.048, -3.039, 14.066], [-13.629, 2.08, 14.27], [-7.544, 2.327, 14.226], [-11.962, -4.012, 13.882], [-4.358, -2.172, 14.14], [-6.318, 4.287, 13.986], [-10.399, -2.328, 14.07], [-6.261, -0.672, 14.171], [-8.354, 5.873, 14.217], [-12.269, -0.752, 14.325], [-10.494, 5.386, 12.78], [-15.02, -1.096, 12.713], [-8.46, -1.204, 12.754], [-9.267, 1.663, 12.878], [-13.89, -4.568, 12.885], [-7.291, -4.887, 12.904], [-23.098, -5.467, 16.444], [-25.849, -5.732, 16.452], [-28.746, -6.149, 16.388], [-16.2, -1.978, 16.406], [-19.05, -2.384, 16.226], [-21.984, -2.829, 16.364], [-24.812, -3.052, 16.376], [-27.796, -3.535, 16.365], [-30.45, -3.883, 16.328], [-20.744, -0.13, 16.398], [-23.762, -0.491, 16.34], [-26.64, -0.907, 16.35], [-29.524, -1.251, 16.466], [-24.215, -8.142, 16.383], [-22.605, 2.11, 16.306], [-25.4, 1.755, 16.432], [-20.181, -4.967, 16.324], [-21.727, -4.413, 18.453], [-24.572, -4.726, 18.503], [-27.444, -5.149, 18.47], [-25.666, -7.426, 18.469], [-17.771, -1.384, 18.442], [-20.623, -1.776, 18.414], [-23.485, -2.123, 18.468], [-26.385, -2.5, 18.452], [-29.221, -2.876, 18.501], [-19.535, 0.925, 18.457], [-22.392, 0.522, 18.449], [-25.293, 0.128, 18.449], [-28.139, -0.188, 18.443], [-22.838, -7.078, 18.5], [-32.054, -3.296, 18.436], [-24.151, 2.808, 18.442], [-18.845, -4.003, 18.429], [-23.036, -5.413, 20.654], [-25.899, -5.793, 20.654], [-28.761, -6.173, 20.654], [-16.223, -1.993, 20.654], [-19.085, -2.373, 20.654], [-21.948, -2.753, 20.654], [-24.81, -3.133, 20.654], [-27.672, -3.513, 20.654], [-30.534, -3.893, 20.654], [-20.858, -0.093, 20.654], [-23.721, -0.473, 20.654], [-26.583, -0.853, 20.654], [-29.445, -1.233, 20.654], [-24.125, -8.073, 20.654], [-22.632, 2.187, 20.654], [-25.494, 1.807, 20.654], [-20.174, -5.033, 20.654], [-21.72, -4.4, 22.878], [-24.582, -4.78, 22.878], [-27.444, -5.16, 22.878], [-25.671, -7.44, 22.878], [-17.768, -1.36, 22.878], [-20.63, -1.74, 22.878], [-23.493, -2.12, 22.878], [-26.355, -2.5, 22.878], [-29.217, -2.88, 22.878], [-19.542, 0.92, 22.878], [-22.404, 0.54, 22.878], [-25.266, 0.16, 22.878], [-28.128, -0.22, 22.878], [-22.808, -7.06, 22.878], [-32.079, -3.26, 22.878], [-24.177, 2.82, 22.878], [-18.857, -4.02, 22.878]]}, "structure_relaxed_by_DFT": {"cell_angstrom": [[-8.182, 6.46, 0.0], [-10.765, -6.46, 0.0], [0.0, 0.0, 28.379]], "elements": ["Ge", "Ge", "Ge", "Ni", "Ni", "Ni", "Ge", "Ge", "Ge", "Ge", "Ge", "Ge", "Ni", "Ni", "Ni", "Ge", "Ge", "Ge", "Ni", "Ni", "Ni", "Ni", "Ni", "Ni", "Ge", "Ge", "Ge", "Ni", "Ni", "Ni", "Ge", "Ge", "Ge", "Ge", "Ge", "Ge", "Ni", "Ni", "Ni", "Ge", "Ge", "Ge", "Ni", "Ni", "Ni", "Ni", "Ni", "Ni", "Ge", "Ge", "Ge", "Ni", "Ni", "Ni", "Ge", "Ge", "Ge", "Ge", "Ge", "Ge", "Ni", "Ni", "Ni", "Ge", "Ge", "Ge", "Ni", "Ni", "Ni", "Ni", "Ni", "Ni", "Ge", "Ge", "Ge", "Ni", "Ni", "Ni", "Ge", "Ge", "Ge", "Ge", "Ge", "Ge", "Ni", "Ni", "Ni", "Ge", "Ge", "Ge", "Ni", "Ni", "Ni", "Ni", "Ni", "Ni", "Re", "Re", "Re", "Re", "Re", "Re", "Re", "Re", "Re", "Re", "Re", "Re", "Re", "Re", "Re", "Re", "Re", "Re", "Re", "Re", "Re", "Re", "Re", "Re", "Re", "Re", "Re", "Re", "Re", "Re", "Re", "Re", "Re", "Re", "Re", "Re", "Re", "Re", "Re", "Re", "Re", "Re", "Re", "Re", "Re", "Re", "Re", "Re", "Re", "Re", "Re", "Re", "Re", "Re", "Re", "Re", "Re", "Re", "Re", "Re", "Re", "Re", "Re", "Re", "Re", "Re", "Re", "Re"], "positions_angstrom": [[-12.132, 2.986, 5.5], [-5.816, 2.986, 5.5], [-10.265, -3.475, 5.5], [-5.622, -1.825, 5.874], [-7.488, 4.635, 5.874], [-11.937, -1.825, 5.874], [-4.12, -0.046, 5.765], [-16.751, -0.046, 5.765], [-10.436, -0.046, 5.765], [-9.678, 5.435, 5.924], [-14.127, -1.025, 5.924], [-7.812, -1.025, 5.924], [-12.694, 0.759, 6.163], [-6.379, 0.759, 6.163], [-10.828, -5.702, 6.163], [-8.301, 2.28, 6.201], [-12.75, -4.18, 6.201], [-14.616, 2.28, 6.201], [-10.525, 1.978, 6.999], [-4.21, 1.978, 6.999], [-8.659, -4.482, 6.999], [-3.294, -1.88, 7.229], [-15.925, -1.88, 7.229], [-9.61, -1.88, 7.229], [-5.588, -2.216, 8.124], [-7.454, 4.244, 8.124], [-11.903, -2.216, 8.124], [-1.098, -0.646, 8.326], [-13.729, -0.646, 8.326], [-7.413, -0.646, 8.326], [-12.296, 1.18, 8.425], [-5.98, 1.18, 8.425], [-10.429, -5.28, 8.425], [-9.702, 0.144, 8.519], [-3.387, 0.144, 8.519], [-16.018, 0.144, 8.519], [-8.284, 1.981, 8.674], [-12.733, -4.479, 8.674], [-14.599, 1.981, 8.674], [-10.09, 3.539, 8.74], [-14.54, -2.922, 8.74], [-8.224, -2.922, 8.74], [-12.357, 3.192, 9.642], [-6.042, 3.192, 9.642], [-10.491, -3.268, 9.642], [-5.157, -0.655, 9.914], [-17.788, -0.655, 9.914], [-11.472, -0.655, 9.914], [-9.26, 5.448, 10.665], [-13.745, -0.924, 10.669], [-7.315, -1.063, 10.666], [-9.187, 0.38, 10.762], [-2.933, 0.459, 10.784], [-15.623, 0.488, 10.762], [-7.889, 2.371, 10.955], [-12.384, -4.029, 10.938], [-14.093, 2.239, 11.003], [-11.317, 1.318, 11.401], [-5.059, 1.377, 11.369], [-9.541, -5.116, 11.438], [-10.172, 3.288, 11.095], [-14.672, -3.073, 11.07], [-8.218, -3.269, 11.113], [-4.061, -1.862, 11.59], [-16.787, -1.878, 11.572], [-10.289, -1.877, 11.557], [-8.266, 4.198, 12.468], [-12.598, -2.117, 12.356], [-6.232, -2.344, 12.408], [-6.98, 0.655, 12.325], [-11.531, -5.763, 12.305], [-13.153, 0.523, 12.476], [-9.556, -0.081, 14.328], [-3.368, 0.183, 14.331], [-16.317, -0.027, 14.342], [-11.357, 1.558, 14.085], [-5.275, 1.645, 14.041], [-9.78, -4.796, 14.028], [-10.082, 3.539, 14.066], [-14.653, -2.773, 14.191], [-8.033, -2.997, 14.063], [-13.572, 2.167, 14.171], [-7.53, 2.341, 14.145], [-11.962, -3.973, 13.853], [-4.295, -2.154, 14.088], [-6.272, 4.27, 13.953], [-10.392, -2.3, 14.001], [-6.197, -0.655, 14.134], [-8.375, 5.881, 14.197], [-12.257, -0.743, 14.273], [-10.478, 5.4, 12.76], [-15.009, -1.061, 12.726], [-8.439, -1.189, 12.737], [-9.259, 1.685, 12.829], [-13.871, -4.556, 12.816], [-7.277, -4.869, 12.946], [-23.099, -5.451, 16.376], [-25.864, -5.71, 16.374], [-28.755, -6.181, 16.333], [-16.151, -1.984, 16.334], [-19.028, -2.389, 16.167], [-21.975, -2.806, 16.322], [-24.813, -3.047, 16.307], [-27.792, -3.535, 16.334], [-30.44, -3.881, 16.306], [-20.745, -0.125, 16.357], [-23.738, -0.493, 16.311], [-26.631, -0.893, 16.27], [-29.504, -1.233, 16.411], [-24.209, -8.123, 16.33], [-22.599, 2.134, 16.242], [-25.43, 1.769, 16.378], [-20.198, -4.955, 16.263], [-21.724, -4.412, 18.389], [-24.576, -4.725, 18.419], [-27.437, -5.155, 18.405], [-25.675, -7.407, 18.403], [-17.761, -1.387, 18.375], [-20.618, -1.779, 18.357], [-23.478, -2.131, 18.403], [-26.378, -2.478, 18.384], [-29.21, -2.853, 18.434], [-19.532, 0.931, 18.394], [-22.39, 0.527, 18.384], [-25.283, 0.131, 18.385], [-28.138, -0.177, 18.374], [-22.836, -7.056, 18.429], [-32.048, -3.272, 18.376], [-24.143, 2.811, 18.377], [-18.834, -4.009, 18.36], [-23.031, -5.417, 20.599], [-25.893, -5.797, 20.599], [-28.755, -6.177, 20.599], [-16.217, -1.997, 20.599], [-19.079, -2.377, 20.599], [-21.942, -2.757, 20.599], [-24.804, -3.137, 20.599], [-27.666, -3.517, 20.599], [-30.528, -3.897, 20.599], [-20.853, -0.097, 20.599], [-23.715, -0.477, 20.599], [-26.577, -0.857, 20.599], [-29.439, -1.237, 20.599], [-24.12, -8.077, 20.599], [-22.626, 2.183, 20.599], [-25.488, 1.803, 20.599], [-20.168, -5.037, 20.599], [-21.714, -4.404, 22.824], [-24.576, -4.784, 22.824], [-27.438, -5.164, 22.824], [-25.665, -7.444, 22.824], [-17.762, -1.364, 22.824], [-20.625, -1.744, 22.824], [-23.487, -2.124, 22.824], [-26.349, -2.504, 22.824], [-29.211, -2.884, 22.824], [-19.536, 0.916, 22.824], [-22.398, 0.536, 22.824], [-25.26, 0.156, 22.824], [-28.122, -0.224, 22.824], [-22.803, -7.064, 22.824], [-32.073, -3.264, 22.824], [-24.171, 2.816, 22.824], [-18.851, -4.024, 22.824]]}, "notes_on_the_results": {"warnings": ["The ceramic itself would cleave for less than the work of adhesion, at 3.30 J/m²."]}, "run_times": ["search of a film's placings with PET-MAD (164 atoms): 169 s on 16 vCPUs (AMD EPYC).", "r²SCAN+rVV10 relaxation of a slab, 5 runs (68 to 164 atoms): 61 to 1,549 s each on 16 vCPUs (AMD EPYC, Intel Xeon)."]}